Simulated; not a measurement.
{"formula": "Mg2Ge3O8", "space_group": "C2/m", "property": "band gap", "method": {"name": "HSE06, without phonons or spin–orbit coupling, but for the values that name the coupling", "program": "dft"}, "notes": ["HSE06's band edges were sought on its k-mesh, at points where the ground state's bands lie at or near their edges, and where its own levels pointed to a narrower gap. So a place that symmetry doesn't fix is usually taken from those bands, and is only rough.", "Coordinates of k are in the reciprocal axes of the conventional cell."], "values": {"band_gap_eV": 5.32, "gap_type": "indirect", "valence_top_at": "near k = (0.15, 0.47, −0.29)", "conduction_bottom_at": "Γ", "least_direct_gap_eV": 5.6, "least_direct_gap_at": "Γ", "band_gap_with_spin_orbit_eV": 5.32}, "structure": {"cell": {"a": 9.914, "b": 5.691, "c": 4.882, "beta": 102.7}, "sites": [["Mg", "4i", 0.2874, 0, 0.8952], ["Ge", "2a", 0, 0, 0], ["Ge", "4h", 0, 0.2603, 0.5], ["O", "4i", 0.0999, 0, 0.3729], ["O", "4i", 0.3946, 0, 0.599], ["O", "8j", 0.1134, 0.2262, 0.8698]], "relaxed_in": "r²SCAN", "starting_structure": "a calculated one from the Alexandria database"}, "ground_state": {"method": "r²SCAN", "program": "dft", "energy_above_hull_meV_per_atom": 37, "band_gap_eV": 4.16, "magnetic_order": "none"}, "notes_on_the_results": {"notes": ["Spin–orbit coupling doesn't change the gap in r²SCAN on this structure, and so is taken not to change HSE06's."], "on_the_method": {"known_error": "In our tests on crystals other than halides to which it gave 4 to 6 eV, HSE06 missed 14 measured band gaps by 0.4 eV on average, nearly always too narrow, and 28 edges of absorption by as much, either way."}}, "run_times": {"this_property": ["HSE06 single point with band energies (13 atoms, 48 k-points, bands at 1 k-point): 27 s on 16 vCPUs (Intel Xeon).", "r²SCAN+SOC single point with band energies (13 atoms, 64 k-points, with a search for the band edges): 2.5 min on 16 vCPUs (Intel Xeon).", "Together these used 48 vCPU-minutes.", "Of these, the runs added for a study of the band edges with spin–orbit coupling used 41 vCPU-minutes."]}}